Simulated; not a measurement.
{"formula": "BaSrCa2S4", "space_group": "Imma", "property": "infrared spectrum", "method": {"name": "r²SCAN+rVV10, from the harmonic vibrations at Γ and the Born charges, with the response to a field in r²SCAN", "program": "dft", "known_error": "In our tests of r²SCAN on 200 measured infrared and Raman lines of 41 crystals, half of the frequencies were within 1.6% and nine in ten within 7%, soft ones worst, but no intensity was compared with a measurement."}, "notes": ["By symmetry, the optical modes are 4Ag + 2B1g + 3B2g + 3B3g, seen in Raman spectra alone; 11B1u + 8B2u + 8B3u, seen in infrared spectra alone; and 6Au, seen in neither.", "Only a few kinds of bond are examined in naming a mode's motion, so it may also stretch others.", "The lines are at their harmonic, transverse frequencies. Stability away from Γ wasn't calculated. Intensities are areas, averaged over directions and for a mole of the formula as it's written. A relative one has the largest as 100, and is null where symmetry forbids the line. Brackets give the direction of the field that is absorbed. Only the main shares of the kinetic energy are given.", "The remaining notes are on the crystal's structure and ground state.", "The gap in r²SCAN+rVV10 is typically 20 to 30% too narrow, by our tests."], "caution": "Some of these results are doubtful; see the notes after them.", "structure": {"cell": {"a": 8.392, "b": 8.426, "c": 11.894}, "sites": [["Ba", "4c", 0.25, 0.25, 0.25], ["Sr", "4a", 0, 0, 0], ["Ca", "4b", 0, 0, 0.5], ["Ca", "4d", 0.25, 0.25, 0.75], ["S", "8h", 0, 0.019, 0.7455], ["S", "8i", 0.2414, 0.25, 0.5092]], "relaxed_in": "r²SCAN+rVV10", "starting_structure": "a calculated one from the Alexandria database"}, "values": {"infrared_active_lines": 27, "strongest_line_cm-1": 183, "its_intensity_km_per_mol": 616, "total_intensity_km_per_mol": 3253, "highest_polar_longitudinal_frequency_cm-1": 318, "lines": [{"frequency_cm-1": 76, "symmetry": "B3u (∥ a)", "relative_intensity": 0, "raman_active": false, "kinetic_energy": "Ba 80%"}, {"frequency_cm-1": 78, "symmetry": "Au", "relative_intensity": null, "raman_active": false, "kinetic_energy": "Ba 70%, Sr 18%"}, {"frequency_cm-1": 81, "symmetry": "B2u (∥ b)", "relative_intensity": 0, "raman_active": false, "kinetic_energy": "Sr 50%, Ba 34%"}, {"frequency_cm-1": 85, "symmetry": "B1u (∥ c)", "relative_intensity": 0, "raman_active": false, "kinetic_energy": "Ba 61%, S 15%"}, {"frequency_cm-1": 86, "symmetry": "B3u (∥ a)", "relative_intensity": 0, "raman_active": false, "kinetic_energy": "Ba 51%, Sr 23%, S 17%"}, {"frequency_cm-1": 96, "symmetry": "B2u (∥ b)", "relative_intensity": 0, "raman_active": false, "kinetic_energy": "Sr 57%, S 22%, Ca 16%"}, {"frequency_cm-1": 105, "symmetry": "B1u (∥ c)", "relative_intensity": 0, "raman_active": false, "kinetic_energy": "Sr 49%, Ba 40%"}, {"frequency_cm-1": 107, "symmetry": "Au", "relative_intensity": null, "raman_active": false, "kinetic_energy": "Sr 71%, Ba 19%"}, {"frequency_cm-1": 120, "symmetry": "B2u (∥ b)", "relative_intensity": 1, "raman_active": false, "kinetic_energy": "Ca 52%, Sr 39%"}, {"frequency_cm-1": 122, "symmetry": "B1u (∥ c)", "relative_intensity": 3, "raman_active": false, "kinetic_energy": "Ca 54%, Ba 21%"}, {"frequency_cm-1": 128, "symmetry": "B3u (∥ a)", "relative_intensity": 5, "raman_active": false, "kinetic_energy": "Ca 52%, S 17%, Sr 16%"}, {"frequency_cm-1": 140, "symmetry": "B1u (∥ c)", "relative_intensity": 0, "raman_active": false, "kinetic_energy": "Sr 66%, Ba 18%"}, {"frequency_cm-1": 143, "symmetry": "Au", "relative_intensity": null, "raman_active": false, "kinetic_energy": "Ca 74%, S 19%"}, {"frequency_cm-1": 143, "symmetry": "B2u (∥ b)", "relative_intensity": 0, "raman_active": false, "kinetic_energy": "Ca 70%, S 22%"}, {"frequency_cm-1": 144, "symmetry": "B3u (∥ a)", "relative_intensity": 0, "raman_active": false, "kinetic_energy": "Ca 73%, S 19%"}, {"frequency_cm-1": 169, "symmetry": "B3g", "relative_intensity": null, "raman_active": true, "kinetic_energy": "S 100%", "motion": "stretches Sr–S and Ca–S"}, {"frequency_cm-1": 171, "symmetry": "Ag", "relative_intensity": null, "raman_active": true, "kinetic_energy": "S 100%", "motion": "stretches Sr–S and Ca–S"}, {"frequency_cm-1": 172, "symmetry": "Au", "relative_intensity": null, "raman_active": false, "kinetic_energy": "Ca 83%"}, {"frequency_cm-1": 172, "symmetry": "B1u (∥ c)", "relative_intensity": 8, "raman_active": false, "kinetic_energy": "Ca 88%"}, {"frequency_cm-1": 174, "symmetry": "B1g", "relative_intensity": null, "raman_active": true, "kinetic_energy": "S 100%", "motion": "stretches Sr–S and Ca–S"}, {"frequency_cm-1": 175, "symmetry": "B2g", "relative_intensity": null, "raman_active": true, "kinetic_energy": "S 100%", "motion": "stretches Sr–S and Ca–S"}, {"frequency_cm-1": 183, "symmetry": "B2u (∥ b)", "relative_intensity": 100, "raman_active": false, "kinetic_energy": "S 56%, Ca 26%", "motion": "stretches Ca–S and Sr–S"}, {"frequency_cm-1": 184, "symmetry": "B1u (∥ c)", "relative_intensity": 98, "raman_active": false, "kinetic_energy": "S 58%, Ca 23%", "motion": "stretches Sr–S and Ca–S"}, {"frequency_cm-1": 185, "symmetry": "B3u (∥ a)", "relative_intensity": 87, "raman_active": false, "kinetic_energy": "S 64%, Sr 20%", "motion": "stretches Sr–S and Ca–S"}, {"frequency_cm-1": 188, "symmetry": "B2u (∥ b)", "relative_intensity": 17, "raman_active": false, "kinetic_energy": "S 70%, Ca 21%", "motion": "stretches Ca–S and Sr–S"}, {"frequency_cm-1": 198, "symmetry": "B1u (∥ c)", "relative_intensity": 8, "raman_active": false, "kinetic_energy": "S 75%, Ca 16%", "motion": "stretches Ca–S and Sr–S"}, {"frequency_cm-1": 202, "symmetry": "Au", "relative_intensity": null, "raman_active": false, "kinetic_energy": "S 74%, Ca 22%", "motion": "stretches Ca–S and Sr–S"}, {"frequency_cm-1": 205, "symmetry": "B1g", "relative_intensity": null, "raman_active": true, "kinetic_energy": "S 100%"}, {"frequency_cm-1": 205, "symmetry": "B2u (∥ b)", "relative_intensity": 5, "raman_active": false, "kinetic_energy": "S 61%, Ca 19%, Ba 17%"}, {"frequency_cm-1": 207, "symmetry": "B3g", "relative_intensity": null, "raman_active": true, "kinetic_energy": "S 100%"}, {"frequency_cm-1": 208, "symmetry": "B2g", "relative_intensity": null, "raman_active": true, "kinetic_energy": "S 100%"}, {"frequency_cm-1": 211, "symmetry": "Ag", "relative_intensity": null, "raman_active": true, "kinetic_energy": "S 100%"}, {"frequency_cm-1": 217, "symmetry": "B3u (∥ a)", "relative_intensity": 2, "raman_active": false, "kinetic_energy": "S 50%, Ca 36%", "motion": "stretches Ca–S"}, {"frequency_cm-1": 223, "symmetry": "B3u (∥ a)", "relative_intensity": 71, "raman_active": false, "kinetic_energy": "S 65%, Ca 28%", "motion": "stretches Ca–S"}, {"frequency_cm-1": 226, "symmetry": "B1u (∥ c)", "relative_intensity": 5, "raman_active": false, "kinetic_energy": "Ca 80%", "motion": "stretches Ca–S"}, {"frequency_cm-1": 227, "symmetry": "B1u (∥ c)", "relative_intensity": 1, "raman_active": false, "kinetic_energy": "Ca 44%, S 44%", "motion": "stretches Ca–S"}, {"frequency_cm-1": 233, "symmetry": "Au", "relative_intensity": null, "raman_active": false, "kinetic_energy": "S 83%", "motion": "stretches Ca–S"}, {"frequency_cm-1": 234, "symmetry": "B3u (∥ a)", "relative_intensity": 10, "raman_active": false, "kinetic_energy": "Ca 67%, S 28%", "motion": "stretches Ca–S"}, {"frequency_cm-1": 237, "symmetry": "B1u (∥ c)", "relative_intensity": 0, "raman_active": false, "kinetic_energy": "S 83%", "motion": "stretches Ca–S"}, {"frequency_cm-1": 239, "symmetry": "B1u (∥ c)", "relative_intensity": 51, "raman_active": false, "kinetic_energy": "S 58%, Ca 39%", "motion": "stretches Ca–S"}, {"frequency_cm-1": 240, "symmetry": "B2u (∥ b)", "relative_intensity": 53, "raman_active": false, "kinetic_energy": "Ca 76%, S 20%", "motion": "stretches Ca–S"}, {"frequency_cm-1": 244, "symmetry": "B3g", "relative_intensity": null, "raman_active": true, "kinetic_energy": "S 100%", "motion": "stretches Sr–S and Ca–S"}, {"frequency_cm-1": 245, "symmetry": "Ag", "relative_intensity": null, "raman_active": true, "kinetic_energy": "S 100%", "motion": "stretches Sr–S and Ca–S"}, {"frequency_cm-1": 265, "symmetry": "B2g", "relative_intensity": null, "raman_active": true, "kinetic_energy": "S 100%"}, {"frequency_cm-1": 268, "symmetry": "Ag", "relative_intensity": null, "raman_active": true, "kinetic_energy": "S 100%"}]}, "ground_state": {"method": "r²SCAN+rVV10", "program": "dft", "energy_above_hull_meV_per_atom": 42, "magnetic_order": "none"}, "notes_on_the_results": {"notes": ["The second strongest line, at 184 cm⁻¹, is 98% as strong as the strongest, so a small error could make them change places.", "The Born charges, as means over directions and each element's atoms, are 2.60 for Ba, 2.39 for Sr, 2.33 for Ca and −2.41 for S."]}, "run_times": {"this_property": ["r²SCAN+rVV10 finite-difference Γ-point phonons with their ground state (16 atoms, 48 k-points): 3.6 min on 16 vCPUs (Intel Xeon).", "r²SCAN DFPT permittivity and Born charges with their ground state (16 atoms, 48 k-points, further k-points of its own for the field's response): 34 s on 16 vCPUs (Intel Xeon).", "Together these used 67 vCPU-minutes."]}}